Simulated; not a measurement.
{"formula": "Hf3Cu2Al7", "space_group": "R-3m", "property": "plasma frequency and Fermi velocity", "method": {"name": "r²SCAN", "program": "The DFT code and BoltzTraP2 26.3.1", "known_error": "In our tests on 28 metals, its plasma frequencies missed the measured ones by 13% in the median and were mostly too high, most of all in the magnets Fe and FeSn, at 1.7 and 2.6 times the measured."}, "notes": ["BoltzTraP2 interpolated the bands from 826 irreducible k-points. The sums over the Fermi surface are at 300 K, without spin–orbit coupling. The plasma frequency is Drude's, unscreened. All electrons are taken to have one mean free path λ, which isn't calculated. Correlations that make electrons heavier are left out."], "structure": {"cell": {"a": 5.24, "c": 24.296}, "sites": [["Hf", "3a", 0, 0, 0], ["Hf", "6c", 0, 0, 0.1431], ["Cu", "6c", 0, 0, 0.3343], ["Al", "3b", 0, 0, 0.5], ["Al", "18h", 0.1638, 0.8362, 0.253]], "relaxed_in": "r²SCAN", "starting_structure": "a calculated one from the Alexandria database"}, "values": {"plasma_frequency_eV": 3.18, "rms_fermi_velocity_1e5_m_per_s": 3.93, "resistivity_times_mean_free_path_1e-16_ohm_m2": 21.2, "lowest_plasma_frequency_eV": 2.84, "highest_plasma_frequency_eV": 3.34, "resistivity_times_mean_free_path_along_best_axis_1e-16_ohm_m2": 19.0, "resistivity_times_mean_free_path_along_worst_axis_1e-16_ohm_m2": 27.4}, "ground_state": {"method": "r²SCAN", "program": "dft", "energy_above_hull_meV_per_atom": 55, "magnetic_order": "none"}, "notes_on_the_results": {"notes": ["The plasma frequency is 3.34 eV in the ab plane and 2.84 along c, with a root mean square of 3.18. On their own k-mesh, these sums have 0.40 states per eV and atom at the Fermi level.", "The resistivity times λ is 19.0 × 10⁻¹⁶ Ω m² in the ab plane and 27.4 along c, with a harmonic mean of 21.2."]}, "run_times": {"this_property": ["r²SCAN single point with band energies (12 atoms, 256 k-points, bands at 48 k-points): 15 s on 4 vCPUs (AMD EPYC).", "r²SCAN single point with band energies, 6 runs (12 atoms, 256 k-points): from 10 s (bands at 132 k-points) to 27 s (bands at 320 k-points) on 16 vCPUs, summing to 1.8 min.", "BoltzTraP2, band interpolation and Boltzmann transport, 4 runs (12 atoms): from 3 s (6 bands, 48 irreducible k-points) to 6 s (6 bands, 826 irreducible k-points) on 4 vCPUs (AMD EPYC), summing to 17 s.", "Together these used 31 vCPU-minutes."]}}